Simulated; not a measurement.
{"formula": "ZrO2", "space_group": "P4_2/nmc", "property": "point defect", "of": {"defect": "interstitial Ni"}, "method": {"name": "HSE06 supercell at one k-point, with the atoms relaxed from where r²SCAN left them after a search in PBEsol, and corrected for its size, with r²SCAN's changes of energy in a larger supercell of 144 atoms", "program": "VASP 6.6.1, with our DFT code for the band gap and the permittivities, and pydefect 0.10.1 for the correction", "known_error": "Twelve levels of V to Ni in five semiconductors, none an oxide or halide, lay 0.2 eV too near the valence band on average and up to 0.75; those tests had no larger supercell and no relaxation in the hybrid. This method failed a later check on impurities of many sorts, though it would have passed without the cases in Ge. It missed 11 of 52 measured levels, and we allowed at most a fifth. With each missed one put at a band edge, it was off by 17% of the gap on average, and a guess of mid-gap by 24%. That leaves out 54 more, which it hadn't settled or hadn't been run for. Of the 33 in hosts other than Ge it missed 2, and was off by 9%, against that guess's 24%."}, "notes": ["Charges from +4 to 0 were calculated, in a supercell of 60 atoms whose images lie 9.6 Å apart. There, at one mean-value k-point, away from Γ, VASP relaxed 23 defect structures with PBEsol, and then, with r²SCAN, the best at each charge that the defect held. A relaxation stops, often at its first step in the second functional, once it is predicted to gain under 4 meV more in the first or 8 meV in the second, and that gain is counted. One that runs out of steps may have up to 50 meV left. The size correction (after Kumagai and Oba) uses a static permittivity of 18 to 75 by axis.", "No charge more positive than +4 was calculated, though it may reach one, so a level may be missing. Only its likeliest places were calculated, so a lower one may have been missed. Only the nearest neighbours are listed, so longer bonds may be left out.", "The remaining notes are on the crystal's structure and ground state.", "The gap in r²SCAN is typically 20 to 30% too narrow, by our tests."], "caution": "Some of these results are doubtful; see the notes after them.", "structure": {"origin_choice": 2, "cell": {"a": 3.601, "c": 5.228}, "sites": [["Zr", "2a", 0.75, 0.25, 0.75], ["O", "4d", 0.25, 0.25, 0.0532]], "relaxed_in": "r²SCAN", "starting_structure": "a calculated one from the Materials Project"}, "values": {"host_band_gap_eV": 5.73, "stable_charges": [4, 3, 2, 1, 0], "further_charges_may_be_stable": true, "transition_levels": [{"charges": "+4/+3", "above_valence_band_eV": 1.25, "below_conduction_band_eV": 4.47}, {"charges": "+3/+2", "above_valence_band_eV": 1.33, "below_conduction_band_eV": 4.39}, {"charges": "+2/+1", "above_valence_band_eV": 3.55, "below_conduction_band_eV": 2.18}, {"charges": "+1/0", "above_valence_band_eV": 4.86, "below_conduction_band_eV": 0.86}], "capture_of_a_carrier": {"charge_before": 1, "captures": "hole", "zero_phonon_line_eV": 3.55, "relaxation_energy_eV": 1.41, "mean_phonon_energy_meV": 54, "huang_rhys_factor": 26.2, "classical_barrier_to_nonradiative_capture_eV": 0.81, "emission_peak_if_radiative_eV": 2.13, "emission_width_at_300_K_eV": 0.74}}, "ground_state": {"method": "r²SCAN", "program": "our DFT code", "energy_above_hull_meV_per_atom": 27, "magnetic_order": "none"}, "notes_on_the_results": {"notes": ["VASP then relaxed the perfect cell and five of the defect's structures in HSE06, on the same lattice. The perfect cell's atoms moved by up to 0.01 Å, which gained 0.01 eV, and the defect's structures were given the same moves beforehand. The valence-band top is the perfect cell's highest level, moved by r²SCAN's step from its k-point to the true top. The gap of 5.73 eV is HSE06's by our DFT code on r²SCAN's structure, plus the 0.02 eV by which relaxing widened it at the cell's k-point.", "With r²SCAN, VASP also relaxed the states that are stable or nearly so in a larger supercell, of 144 atoms whose images lie 12.7 Å apart, and corrected them likewise. That changed their energies by −0.55 eV at +4, −0.34 eV at +3, −0.21 eV at +2, −0.13 eV at +1 and −0.01 eV at 0. HSE06 wasn't run in that cell, and its energies at those charges are given the same changes. A still larger cell might move a level by up to as much again, either way.", "As the Fermi level rises through the gap, the defect's charge goes from +4 to +3, then +2, then +1, then 0. (+4/+3) lies 1.25 eV above the valence-band top and 4.47 eV below the conduction-band bottom. (+3/+2) lies 1.33 eV above the valence-band top and 4.39 eV below the conduction-band bottom. (+2/+1) lies 3.55 eV above the valence-band top and 2.18 eV below the conduction-band bottom. (+1/0) lies 4.86 eV above the valence-band top and 0.86 eV below the conduction-band bottom. No negative state was found to be stable in the gap.", "Counting from the valence-band top, the study from r²SCAN's energies, in HSE06's gap of 5.71 eV on r²SCAN's structure, has (+4/+2) at 1.69 eV; (+2/+1) at 3.47 eV; (+1/0) at 4.31 eV.", "At a charge of +2, with two unpaired electrons and 78% of the atoms' spin on one Ni, it has 6 O at 2.00 to 2.06 Å. At a charge of +1, with one unpaired electron and 83% of the atoms' spin on one Ni, it has 6 O at 2.00 to 2.37 Å. At a charge of +3, with one unpaired electron and 71% of the atoms' spin on one Ni, it has 6 O at 1.82 to 2.00 Å. At a charge of 0, it has 4 O at 2.00 to 2.10 Å. At a charge of +4, it has 6 O at 1.83 to 1.88 Å.", "The defect's own relaxation in HSE06 gained 0.03 eV at +4, 0.03 eV at +3, 0.02 eV at +2, 0.04 eV at +1 and 0.03 eV at 0.", "At a charge of +1 the defect can capture a hole from the valence-band top, which frees 3.55 eV. The atoms then move, by 3.7 amu^½ Å in mass-weighted distance, and give 1.41 eV to phonons, so the emission peaks at 2.13 eV. Of that relaxation, 0.39 eV is the correction for the cell's size, mostly for the ions' polarisation beyond it. The motion and its forces are only those within the cell. By the forces that set off that motion, the phonons' mean energy is 54 meV, and so the Huang–Rhys factor is 26. That makes the band 0.65 eV wide at half its height in the cold, and 0.74 eV at 300 K. The two states' parabolas cross 0.81 eV up, which is the classical barrier to capture without light. Any error in HSE06's gap passes into these energies. Stiff modes rule the phonons' mean energy, so the Huang–Rhys factor is a lower bound. This isn't the light of a transition within Ni's own d or f shells, which wasn't calculated. In our one test, HSE06 put the emission of C in GaN 0.6 eV too low.", "Where Ni has a partly filled d or f shell, its levels are less sure, since its starting structures and spins come from semilocal functionals, and a hybrid too can misplace such a shell. No run was made at a negative charge, since the search stops where PBEsol shows no level of the defect's own for more electrons, so such a state isn't ruled out.", "In r²SCAN another spin lay about as low at a charge of +4. The hybrid may not have been run with that spin, so such a charge may be more stable than it seems here.", "The charge +3 is stable by only 0.04 eV, which is within this method's error, so it may not be stable at all. HSE06 often makes so wide a gap too narrow, by a few tenths of an eV or, in the widest, by over 2 eV, so levels may lie further from one edge or both than is given, and one just inside the true gap may be missed.", "The functionals r²SCAN, HSE06 and DD-RSH-CAM agree that this defect can turn positive (a donor level), but not on its charges: in r²SCAN it is stable at a charge of +4, +2, +1 and 0; in HSE06 and DD-RSH-CAM at +4, +3, +2, +1 and 0. A level counts here however deep it is, and needn't dope the crystal. Further charges may be stable in each. Of the levels that can be compared, (+1/0) differs most: r²SCAN, HSE06 and DD-RSH-CAM put it 75%, 85% and 99% of the way up their gaps, and differ by 24% of the gap. These results aren't independent: each hybrid starts from r²SCAN's structures and spins and tries no other charge, and r²SCAN takes HSE06's band edges.", "Across a series of dopants between the atoms in this crystal, r²SCAN, HSE06 and DD-RSH-CAM mostly agree on the trend of the levels that all three give as values. Among 11 dopants, 33 pairs of those levels have the same charges and lie at least 5% of the gap apart in some functional, and all three put 28 of these pairs in the same order. That leaves out any level that one of them doesn't settle, on which they may agree less. On whether a dopant can turn positive, negative, both or neither anywhere in the gap, they agree for 10 of the 11 whose stable charges all three give.", "The remaining notes are on the crystal's structure and ground state.", "The crystal lies 27 meV per atom above another structure of this formula, a measured one (COD 2300296) in space group P2_1/c."]}, "run_times": {"this_property": ["Our DFT code, r²SCAN single point (6 atoms, 150 k-points): 6 s on 4 vCPUs (Intel Xeon).", "Our DFT code, HSE06 single point with band energies (6 atoms, 72 k-points, bands at 4 k-points): 11 s on 16 vCPUs (AMD EPYC).", "Our DFT code, r²SCAN single point with band energies (6 atoms, 256 k-points, bands at 4 k-points): 9 s on 4 vCPUs (Intel Xeon).", "Our DFT code, r²SCAN DFPT Γ-point phonons, permittivity and Born charges with their ground state (6 atoms, 150 k-points, further k-points of its own for the field's response): 19 s on 4 vCPUs (AMD EPYC).", "pydefect, finite-size charge corrections, 36 runs: 2 to 3 s each on 4 vCPUs, summing to 85 s.", "Its runs, timed or not, include those on the perfect crystal, and the semilocal search for the defect's structures."]}}